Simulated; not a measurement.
{"material": "amorphous Ba₀.₉Ga₀.₁O₁.₀₅ on 4H-SiC", "family": "amorphous insulators on GaN and silicon carbide", "design": {"channel": "4H-SiC", "host": "Ba", "guest": "Ga", "share": 0.1, "nitrogen": 0}, "what": "one periodic stack of amorphous Ba₀.₉Ga₀.₁O₁.₀₅ and 4H-SiC(0001), with two interfaces", "formula": "Ba37Ga4C120H24O55Si120", "method": "Quenched from the melt with the learned potential PET-MAD, and partly relaxed in r²SCAN with the channel's inner planes held. The barriers use this stack's line-up, HSE06 edges for the channel, and dielectric-dependent PBE0 edges for the vibrating glass. The channel is two mirrored halves, whose backs are capped with hydrogen and face each other across a gap.", "check_against_measurements": {"summary": "Barriers for holes were compared with 18 photoemission values from three groups, mostly of simple oxides on GaN. A change of insulator within one group's values was 0.63 eV off, against 1.03 eV for predicting no change, but among the metal oxides alone it was hardly better than predicting no change. Barriers for electrons failed the same check (1.6 eV off, no better than no change), and oxynitrides, the interface's own dipole and the other properties are unchecked.", "properties": {"barrier for holes": {"bar": "missed, with an error in a change of 0.63 eV, where 0.5 was allowed and predicting no change gives 1.03", "least_change_taken_as_resolved": "0.65 eV"}}, "failed": {"barrier for electrons": "an error in a change of 1.63 eV, against a bar of 0.50 and 1.60 for predicting no change"}}, "known_limit": "Against 12 measured cases on GaN and SiC, ten of this method's conduction edges were within about 0.8 eV, as often high as low. MgO's was about 3 eV too low, and that of an oxide of Al and Ti 1.5 eV too high. So a change in the barrier for electrons between insulators was no better than predicting none.", "caveats": ["By our own rule, a cell is partly crystallised if its cations' strongest Bragg peak is over half a perfect crystal's. Glassy ones have 0.15 to 0.4 of it, and some lie between.", "The hybrid's gaps of these glasses can miss those of real films by about 2 eV either way. Silica's is 9.9 eV against a measured 8.9 (Afanas'ev and Stesmans, 2000), and MgO's barriers on GaN are 2.3 eV for holes and 0.1 for electrons, against a measured 1.2 and 2.8 (Supardan and colleagues, 2019)."], "quench_ps": 13.8, "partly_crystallised": false, "strongest_bragg_peak_of_the_cations": 0.268, "barriers_ev": {"electrons": -0.478, "holes": 1.278}, "r2scan_gap_at_one_k_point_ev": 1.495, "largest_force_left_ev_angstrom": 0.317, "structure_from_learned_potential": {"lattice_angstrom": [[9.228, 5.328, 0.0], [-9.228, 5.328, 0.0], [0.0, 0.0, 52.256]], "sites_fractional": [["Si", 0.0005, 0.5001, 0.5264], ["Si", 0.168, 0.839, 0.5277], ["Si", 0.9928, 0.995, 0.5274], ["Si", 0.1711, 0.3422, 0.5259], ["Si", 0.3338, 0.6708, 0.514], ["Si", 0.328, 0.17, 0.5271], ["Si", 0.5026, 0.5011, 0.5144], ["Si", 0.6551, 0.8216, 0.5259], ["Si", 0.4991, 0.0015, 0.526], ["Si", 0.6664, 0.3314, 0.5263], ["Si", 0.8328, 0.6625, 0.5257], ["Si", 0.8353, 0.1679, 0.5268], ["C", 0.1657, 0.6692, 0.5129], ["C", 0.3327, 0.0041, 0.5139], ["C", 0.162, 0.1681, 0.5141], ["C", 0.3353, 0.5027, 0.5105], ["C", 0.5008, 0.8368, 0.5113], ["C", 0.498, 0.3315, 0.5126], ["C", 0.6694, 0.6675, 0.5113], ["C", 0.8258, 0.994, 0.5144], ["C", 0.6669, 0.1663, 0.5134], ["C", 0.8332, 0.4976, 0.5131], ["C", 0.9996, 0.8321, 0.5138], ["C", 0.0022, 0.3355, 0.5133], ["Si", 0.1648, 0.6676, 0.4758], ["Si", 0.3325, 0.0011, 0.4774], ["Si", 0.1644, 0.1656, 0.4775], ["Si", 0.3323, 0.499, 0.4741], ["Si", 0.5019, 0.8361, 0.4752], ["Si", 0.4998, 0.3313, 0.4757], ["Si", 0.6693, 0.6685, 0.4752], ["Si", 0.8323, 0.9992, 0.4776], ["Si", 0.6673, 0.1671, 0.4772], ["Si", 0.8335, 0.4989, 0.477], ["Si", 0.0006, 0.8338, 0.4774], ["Si", 0.9992, 0.3325, 0.4771], ["C", 0.1667, 0.5, 0.4643], ["C", 0.3333, 0.8333, 0.4643], ["C", 0.1667, 1.0, 0.4643], ["C", 0.3333, 0.3333, 0.4643], ["C", 0.5, 0.6667, 0.4643], ["C", 0.5, 0.1667, 0.4643], ["C", 0.6667, 0.5, 0.4643], ["C", 0.8333, 0.8333, 0.4643], ["C", 0.6667, 1.0, 0.4643], ["C", 0.8333, 0.3333, 0.4643], ["C", 0.0, 0.6667, 0.4643], ["C", 0.0, 0.1667, 0.4643], ["Si", 0.1667, 0.5, 0.4281], ["Si", 0.3333, 0.8333, 0.4281], ["Si", 0.1667, 1.0, 0.4281], ["Si", 0.3333, 0.3333, 0.4281], ["Si", 0.5, 0.6667, 0.4281], ["Si", 0.5, 0.1667, 0.4281], ["Si", 0.6667, 0.5, 0.4281], ["Si", 0.8333, 0.8333, 0.4281], ["Si", 0.6667, 1.0, 0.4281], ["Si", 0.8333, 0.3333, 0.4281], ["Si", 0.0, 0.6667, 0.4281], ["Si", 0.0, 0.1667, 0.4281], ["C", 0.1667, 0.6667, 0.416], ["C", 0.3333, 0.0, 0.416], ["C", 0.1667, 0.1667, 0.416], ["C", 0.3333, 0.5, 0.416], ["C", 0.5, 0.8333, 0.416], ["C", 0.5, 0.3333, 0.416], ["C", 0.6667, 0.6667, 0.416], ["C", 0.8333, 0.0, 0.416], ["C", 0.6667, 0.1667, 0.416], ["C", 0.8333, 0.5, 0.416], ["C", 0.0, 0.8333, 0.416], ["C", 0.0, 0.3333, 0.416], ["Si", 0.1667, 0.6667, 0.3799], ["Si", 0.3333, 0.0, 0.3799], ["Si", 0.1667, 0.1667, 0.3799], ["Si", 0.3333, 0.5, 0.3799], ["Si", 0.5, 0.8333, 0.3799], ["Si", 0.5, 0.3333, 0.3799], ["Si", 0.6667, 0.6667, 0.3799], ["Si", 0.8333, 0.0, 0.3799], ["Si", 0.6667, 0.1667, 0.3799], ["Si", 0.8333, 0.5, 0.3799], ["Si", 0.0, 0.8333, 0.3799], ["Si", 0.0, 0.3333, 0.3799], ["C", 1.0, 0.5, 0.3679], ["C", 0.1667, 0.8333, 0.3679], ["C", 0.0, 0.0, 0.3679], ["C", 0.1667, 0.3333, 0.3679], ["C", 0.3333, 0.6667, 0.3679], ["C", 0.3333, 0.1667, 0.3679], ["C", 0.5, 0.5, 0.3679], ["C", 0.6667, 0.8333, 0.3679], ["C", 0.5, 1.0, 0.3679], ["C", 0.6667, 0.3333, 0.3679], ["C", 0.8333, 0.6667, 0.3679], ["C", 0.8333, 0.1667, 0.3679], ["Si", 1.0, 0.5, 0.3317], ["Si", 0.1667, 0.8333, 0.3317], ["Si", 0.0, 0.0, 0.3317], ["Si", 0.1667, 0.3333, 0.3317], ["Si", 0.3333, 0.6667, 0.3317], ["Si", 0.3333, 0.1667, 0.3317], ["Si", 0.5, 0.5, 0.3317], ["Si", 0.6667, 0.8333, 0.3317], ["Si", 0.5, 1.0, 0.3317], ["Si", 0.6667, 0.3333, 0.3317], ["Si", 0.8333, 0.6667, 0.3317], ["Si", 0.8333, 0.1667, 0.3317], ["C", 0.1667, 0.6667, 0.3196], ["C", 0.3333, 0.0, 0.3196], ["C", 0.1667, 0.1667, 0.3196], ["C", 0.3333, 0.5, 0.3196], ["C", 0.5, 0.8333, 0.3196], ["C", 0.5, 0.3333, 0.3196], ["C", 0.6667, 0.6667, 0.3196], ["C", 0.8333, 0.0, 0.3196], ["C", 0.6667, 0.1667, 0.3196], ["C", 0.8333, 0.5, 0.3196], ["C", 0.0, 0.8333, 0.3196], ["C", 0.0, 0.3333, 0.3196], ["H", 0.1667, 0.6667, 0.2991], ["H", 0.3333, 0.0, 0.2991], ["H", 0.1667, 0.1667, 0.2991], ["H", 0.3333, 0.5, 0.2991], ["H", 0.5, 0.8333, 0.2991], ["H", 0.5, 0.3333, 0.2991], ["H", 0.6667, 0.6667, 0.2991], ["H", 0.8333, 0.0, 0.2991], ["H", 0.6667, 0.1667, 0.2991], ["H", 0.8333, 0.5, 0.2991], ["H", 0.0, 0.8333, 0.2991], ["H", 0.0, 0.3333, 0.2991], ["Si", 0.9993, 0.5044, 0.9994], ["Si", 0.1694, 0.8323, 0.999], ["Si", 0.0015, 0.0033, 0.9991], ["Si", 0.168, 0.3367, 0.9967], ["Si", 0.3326, 0.6661, 0.9972], ["Si", 0.333, 0.1648, 0.0003], ["Si", 0.5003, 0.5013, 0.9982], ["Si", 0.6712, 0.8378, 0.0002], ["Si", 0.5012, 0.9998, 0.9994], ["Si", 0.6617, 0.3323, 0.999], ["Si", 0.8336, 0.6684, 0.0098], ["Si", 0.8352, 0.1711, 1.0], ["C", 0.1677, 0.6677, 0.0115], ["C", 0.3336, 0.9983, 0.0122], ["C", 0.1667, 0.1684, 0.0111], ["C", 0.3343, 0.5013, 0.0106], ["C", 0.5012, 0.8328, 0.011], ["C", 0.4984, 0.3345, 0.0117], ["C", 0.6658, 0.6685, 0.0124], ["C", 0.8363, 0.0035, 0.0122], ["C", 0.6667, 0.1683, 0.0116], ["C", 0.8302, 0.4988, 0.0128], ["C", 0.0032, 0.8362, 0.0116], ["C", 0.0018, 0.3375, 0.011], ["Si", 0.1679, 0.6668, 0.0476], ["Si", 0.3338, 0.9994, 0.048], ["Si", 0.1666, 0.168, 0.0475], ["Si", 0.3328, 0.4997, 0.0471], ["Si", 0.4997, 0.8332, 0.0475], ["Si", 0.499, 0.3332, 0.0478], ["Si", 0.6646, 0.6665, 0.0491], ["Si", 0.834, 0.0015, 0.0481], ["Si", 0.6662, 0.1666, 0.0478], ["Si", 0.8326, 0.4982, 0.0491], ["Si", 0.0023, 0.8353, 0.0489], ["Si", 0.0014, 0.3344, 0.0475], ["C", 0.1667, 0.5, 0.0601], ["C", 0.3333, 0.8333, 0.0601], ["C", 0.1667, 1.0, 0.0601], ["C", 0.3333, 0.3333, 0.0601], ["C", 0.5, 0.6667, 0.0601], ["C", 0.5, 0.1667, 0.0601], ["C", 0.6667, 0.5, 0.0601], ["C", 0.8333, 0.8333, 0.0601], ["C", 0.6667, 1.0, 0.0601], ["C", 0.8333, 0.3333, 0.0601], ["C", 0.0, 0.6667, 0.0601], ["C", 0.0, 0.1667, 0.0601], ["Si", 0.1667, 0.5, 0.0964], ["Si", 0.3333, 0.8333, 0.0964], ["Si", 0.1667, 1.0, 0.0964], ["Si", 0.3333, 0.3333, 0.0964], ["Si", 0.5, 0.6667, 0.0964], ["Si", 0.5, 0.1667, 0.0964], ["Si", 0.6667, 0.5, 0.0964], ["Si", 0.8333, 0.8333, 0.0964], ["Si", 0.6667, 1.0, 0.0964], ["Si", 0.8333, 0.3333, 0.0964], ["Si", 0.0, 0.6667, 0.0964], ["Si", 0.0, 0.1667, 0.0964], ["C", 0.1667, 0.6667, 0.1084], ["C", 0.3333, 0.0, 0.1084], ["C", 0.1667, 0.1667, 0.1084], ["C", 0.3333, 0.5, 0.1084], ["C", 0.5, 0.8333, 0.1084], ["C", 0.5, 0.3333, 0.1084], ["C", 0.6667, 0.6667, 0.1084], ["C", 0.8333, 0.0, 0.1084], ["C", 0.6667, 0.1667, 0.1084], ["C", 0.8333, 0.5, 0.1084], ["C", 0.0, 0.8333, 0.1084], ["C", 0.0, 0.3333, 0.1084], ["Si", 0.1667, 0.6667, 0.1446], ["Si", 0.3333, 0.0, 0.1446], ["Si", 0.1667, 0.1667, 0.1446], ["Si", 0.3333, 0.5, 0.1446], ["Si", 0.5, 0.8333, 0.1446], ["Si", 0.5, 0.3333, 0.1446], ["Si", 0.6667, 0.6667, 0.1446], ["Si", 0.8333, 0.0, 0.1446], ["Si", 0.6667, 0.1667, 0.1446], ["Si", 0.8333, 0.5, 0.1446], ["Si", 0.0, 0.8333, 0.1446], ["Si", 0.0, 0.3333, 0.1446], ["C", 1.0, 0.5, 0.1565], ["C", 0.1667, 0.8333, 0.1565], ["C", 0.0, 0.0, 0.1565], ["C", 0.1667, 0.3333, 0.1565], ["C", 0.3333, 0.6667, 0.1565], ["C", 0.3333, 0.1667, 0.1565], ["C", 0.5, 0.5, 0.1565], ["C", 0.6667, 0.8333, 0.1565], ["C", 0.5, 1.0, 0.1565], ["C", 0.6667, 0.3333, 0.1565], ["C", 0.8333, 0.6667, 0.1565], ["C", 0.8333, 0.1667, 0.1565], ["Si", 1.0, 0.5, 0.1927], ["Si", 0.1667, 0.8333, 0.1927], ["Si", 0.0, 0.0, 0.1927], ["Si", 0.1667, 0.3333, 0.1927], ["Si", 0.3333, 0.6667, 0.1927], ["Si", 0.3333, 0.1667, 0.1927], ["Si", 0.5, 0.5, 0.1927], ["Si", 0.6667, 0.8333, 0.1927], ["Si", 0.5, 1.0, 0.1927], ["Si", 0.6667, 0.3333, 0.1927], ["Si", 0.8333, 0.6667, 0.1927], ["Si", 0.8333, 0.1667, 0.1927], ["C", 0.1667, 0.6667, 0.2048], ["C", 0.3333, 0.0, 0.2048], ["C", 0.1667, 0.1667, 0.2048], ["C", 0.3333, 0.5, 0.2048], ["C", 0.5, 0.8333, 0.2048], ["C", 0.5, 0.3333, 0.2048], ["C", 0.6667, 0.6667, 0.2048], ["C", 0.8333, 0.0, 0.2048], ["C", 0.6667, 0.1667, 0.2048], ["C", 0.8333, 0.5, 0.2048], ["C", 0.0, 0.8333, 0.2048], ["C", 0.0, 0.3333, 0.2048], ["H", 0.1667, 0.6667, 0.2253], ["H", 0.3333, 0.0, 0.2253], ["H", 0.1667, 0.1667, 0.2253], ["H", 0.3333, 0.5, 0.2253], ["H", 0.5, 0.8333, 0.2253], ["H", 0.5, 0.3333, 0.2253], ["H", 0.6667, 0.6667, 0.2253], ["H", 0.8333, 0.0, 0.2253], ["H", 0.6667, 0.1667, 0.2253], ["H", 0.8333, 0.5, 0.2253], ["H", 0.0, 0.8333, 0.2253], ["H", 0.0, 0.3333, 0.2253], ["O", 0.143, 0.0217, 0.6235], ["Ba", 0.5137, 0.7171, 0.6448], ["Ba", 0.1995, 0.6374, 0.7762], ["Ba", 0.3232, 0.7749, 0.7145], ["O", 0.3818, 0.0404, 0.9199], ["O", 0.2237, 0.6202, 0.8842], ["Ba", 0.5209, 0.7501, 0.9317], ["O", 0.4165, 0.8277, 0.6121], ["Ba", 0.4383, 0.6169, 0.8655], ["O", 0.6916, 0.8414, 0.9691], ["O", 0.5389, 0.8833, 0.8695], ["O", 0.2845, 0.5712, 0.683], ["O", 0.6495, 0.3271, 0.5568], ["O", 0.6654, 0.3428, 0.9683], ["Ba", 0.7944, 0.6314, 0.6962], ["Ba", 0.3585, 0.3274, 0.9355], ["Ba", 0.8053, 0.5978, 0.9497], ["O", 0.902, 0.1887, 0.6833], ["Ba", 0.9282, 0.0098, 0.651], ["O", 0.9407, 0.2448, 0.6238], ["O", 0.3278, 0.667, 0.9663], ["Ba", 0.3034, 0.0515, 0.6598], ["Ba", 0.3277, 0.905, 0.8753], ["Ga", 0.557, 0.4197, 0.635], ["O", 0.5136, 0.2248, 0.6353], ["Ga", 0.8459, 0.011, 0.9536], ["O", 0.8621, 0.2118, 0.832], ["O", 0.0196, 0.5186, 0.5568], ["Ba", 0.1058, 0.1979, 0.5877], ["Ba", 0.1746, 0.3611, 0.6522], ["O", 0.785, 0.0024, 0.9215], ["O", 0.4953, 0.999, 0.9679], ["Ba", 0.8414, 0.3722, 0.59], ["O", 0.1696, 0.3387, 0.9658], ["Ba", 0.6452, 0.1899, 0.7406], ["Ga", 0.7664, 0.0327, 0.7025], ["O", 0.17, 0.8402, 0.9676], ["Ba", 0.0542, 0.4821, 0.8442], ["O", 0.4088, 0.4508, 0.6213], ["Ba", 0.8989, 0.7999, 0.8199], ["O", 0.5464, 0.2824, 0.7783], ["Ba", 0.6864, 0.9712, 0.5889], ["Ba", 0.3755, 0.0511, 0.5921], ["O", 0.8112, 0.4048, 0.7089], ["O", 0.9829, 0.9856, 0.5582], ["Ba", 0.8344, 0.5582, 0.7598], ["O", 0.7539, 0.8396, 0.621], ["Ba", 0.3181, 0.0348, 0.7833], ["Ba", 0.9321, 0.7824, 0.5951], ["O", 0.209, 0.1749, 0.688], ["O", 0.4438, 0.8974, 0.765], ["Ba", 0.6679, 0.2779, 0.8201], ["Ba", 0.6299, 0.8047, 0.7489], ["O", 0.405, 0.0176, 0.8264], ["O", 0.9923, 0.9929, 0.9678], ["Ga", 0.3313, 0.9924, 0.9528], ["O", 0.3337, 0.1931, 0.5576], ["O", 0.6038, 0.7692, 0.5551], ["O", 0.8435, 0.4695, 0.9145], ["Ba", 0.024, 0.3755, 0.7207], ["O", 0.4949, 0.9768, 0.5563], ["O", 0.5301, 0.5426, 0.9052], ["Ba", 0.4017, 0.4223, 0.7753], ["O", 0.856, 0.5472, 0.8321], ["O", 0.3064, 0.5955, 0.8166], ["O", 0.8062, 0.648, 0.5558], ["O", 0.9792, 0.5177, 0.9693], ["O", 0.8337, 0.1627, 0.9686], ["O", 0.8474, 0.1791, 0.5575], ["Ba", 0.7471, 0.5616, 0.8793], ["O", 0.7822, 0.7919, 0.858], ["Ba", 0.3995, 0.4353, 0.7061], ["O", 0.7199, 0.5062, 0.6139], ["Ba", 0.5303, 0.8693, 0.8153], ["O", 0.7882, 0.8737, 0.6965], ["Ba", 0.1074, 0.5098, 0.9321], ["O", 0.1804, 0.1855, 0.7665], ["O", 0.5222, 0.5178, 0.9675], ["O", 0.755, 0.8665, 0.7908], ["Ba", 0.7452, 0.2763, 0.6635], ["Ba", 0.0609, 0.0198, 0.7268], ["O", 0.8294, 0.0854, 0.7368], ["Ba", 0.8026, 0.022, 0.8721], ["O", 0.176, 0.8354, 0.5585], ["Ba", 0.9383, 0.1635, 0.7854], ["O", 0.315, 0.5661, 0.7436], ["O", 0.0733, 0.7769, 0.7383], ["O", 0.5803, 0.0074, 0.6987], ["O", 0.5809, 0.4867, 0.6685], ["Ba", 0.68, 0.1969, 0.9321], ["O", 0.6288, 0.5655, 0.7366], ["Ba", 0.3009, 0.6849, 0.574], ["Ba", 0.5476, 0.4907, 0.576], ["O", 0.3337, 0.1509, 0.9692], ["O", 0.2159, 0.3945, 0.5552], ["O", 0.9274, 0.3856, 0.7668]]}, "structure_after_r2scan": {"lattice_angstrom": [[9.228, 5.328, 0.0], [-9.228, 5.328, 0.0], [0.0, 0.0, 52.256]], "sites_fractional": [["Si", 0.9996, 0.4995, 0.5263], ["Si", 0.1675, 0.8382, 0.5272], ["Si", 0.9934, 0.9953, 0.5275], ["Si", 0.1695, 0.3407, 0.5257], ["Si", 0.3333, 0.6694, 0.5147], ["Si", 0.3283, 0.1697, 0.5268], ["Si", 0.5018, 0.5007, 0.5152], ["Si", 0.6549, 0.8209, 0.5257], ["Si", 0.499, 0.0003, 0.5259], ["Si", 0.6665, 0.3306, 0.5262], ["Si", 0.8319, 0.6617, 0.5252], ["Si", 0.8344, 0.1666, 0.5268], ["C", 0.1652, 0.6685, 0.5128], ["C", 0.3329, 0.0037, 0.5139], ["C", 0.162, 0.1675, 0.5141], ["C", 0.3343, 0.5015, 0.5104], ["C", 0.4998, 0.8356, 0.5114], ["C", 0.4984, 0.3317, 0.5127], ["C", 0.6686, 0.6666, 0.5111], ["C", 0.8263, 0.9939, 0.5145], ["C", 0.6665, 0.1654, 0.5135], ["C", 0.8329, 0.497, 0.513], ["C", 0.9991, 0.8321, 0.5138], ["C", 0.0009, 0.3345, 0.5133], ["Si", 0.165, 0.6674, 0.4758], ["Si", 0.3326, 0.0011, 0.4774], ["Si", 0.1642, 0.1654, 0.4775], ["Si", 0.3324, 0.4989, 0.4741], ["Si", 0.5015, 0.8358, 0.4753], ["Si", 0.5001, 0.3318, 0.4758], ["Si", 0.6688, 0.6679, 0.4752], ["Si", 0.8321, 0.9989, 0.4777], ["Si", 0.6672, 0.1669, 0.4773], ["Si", 0.8335, 0.4985, 0.477], ["Si", 0.0006, 0.8338, 0.4774], ["Si", 0.9989, 0.3322, 0.4772], ["C", 0.1667, 0.5, 0.4643], ["C", 0.3333, 0.8333, 0.4643], ["C", 0.1667, 1.0, 0.4643], ["C", 0.3333, 0.3333, 0.4643], ["C", 0.5, 0.6667, 0.4643], ["C", 0.5, 0.1667, 0.4643], ["C", 0.6667, 0.5, 0.4643], ["C", 0.8333, 0.8333, 0.4643], ["C", 0.6667, 1.0, 0.4643], ["C", 0.8333, 0.3333, 0.4643], ["C", 0.0, 0.6667, 0.4643], ["C", 0.0, 0.1667, 0.4643], ["Si", 0.1667, 0.5, 0.4281], ["Si", 0.3333, 0.8333, 0.4281], ["Si", 0.1667, 1.0, 0.4281], ["Si", 0.3333, 0.3333, 0.4281], ["Si", 0.5, 0.6667, 0.4281], ["Si", 0.5, 0.1667, 0.4281], ["Si", 0.6667, 0.5, 0.4281], ["Si", 0.8333, 0.8333, 0.4281], ["Si", 0.6667, 1.0, 0.4281], ["Si", 0.8333, 0.3333, 0.4281], ["Si", 0.0, 0.6667, 0.4281], ["Si", 0.0, 0.1667, 0.4281], ["C", 0.1667, 0.6667, 0.416], ["C", 0.3333, 0.0, 0.416], ["C", 0.1667, 0.1667, 0.416], ["C", 0.3333, 0.5, 0.416], ["C", 0.5, 0.8333, 0.416], ["C", 0.5, 0.3333, 0.416], ["C", 0.6667, 0.6667, 0.416], ["C", 0.8333, 0.0, 0.416], ["C", 0.6667, 0.1667, 0.416], ["C", 0.8333, 0.5, 0.416], ["C", 0.0, 0.8333, 0.416], ["C", 0.0, 0.3333, 0.416], ["Si", 0.1667, 0.6667, 0.3799], ["Si", 0.3333, 0.0, 0.3799], ["Si", 0.1667, 0.1667, 0.3799], ["Si", 0.3333, 0.5, 0.3799], ["Si", 0.5, 0.8333, 0.3799], ["Si", 0.5, 0.3333, 0.3799], ["Si", 0.6667, 0.6667, 0.3799], ["Si", 0.8333, 0.0, 0.3799], ["Si", 0.6667, 0.1667, 0.3799], ["Si", 0.8333, 0.5, 0.3799], ["Si", 0.0, 0.8333, 0.3799], ["Si", 0.0, 0.3333, 0.3799], ["C", 1.0, 0.5, 0.3679], ["C", 0.1667, 0.8333, 0.3679], ["C", 0.0, 0.0, 0.3679], ["C", 0.1667, 0.3333, 0.3679], ["C", 0.3333, 0.6667, 0.3679], ["C", 0.3333, 0.1667, 0.3679], ["C", 0.5, 0.5, 0.3679], ["C", 0.6667, 0.8333, 0.3679], ["C", 0.5, 1.0, 0.3679], ["C", 0.6667, 0.3333, 0.3679], ["C", 0.8333, 0.6667, 0.3679], ["C", 0.8333, 0.1667, 0.3679], ["Si", 1.0, 0.5, 0.3317], ["Si", 0.1667, 0.8333, 0.3317], ["Si", 0.0, 0.0, 0.3317], ["Si", 0.1667, 0.3333, 0.3317], ["Si", 0.3333, 0.6667, 0.3317], ["Si", 0.3333, 0.1667, 0.3317], ["Si", 0.5, 0.5, 0.3317], ["Si", 0.6667, 0.8333, 0.3317], ["Si", 0.5, 1.0, 0.3317], ["Si", 0.6667, 0.3333, 0.3317], ["Si", 0.8333, 0.6667, 0.3317], ["Si", 0.8333, 0.1667, 0.3317], ["C", 0.1667, 0.6667, 0.3196], ["C", 0.3333, 0.0, 0.3196], ["C", 0.1667, 0.1667, 0.3196], ["C", 0.3333, 0.5, 0.3196], ["C", 0.5, 0.8333, 0.3196], ["C", 0.5, 0.3333, 0.3196], ["C", 0.6667, 0.6667, 0.3196], ["C", 0.8333, 0.0, 0.3196], ["C", 0.6667, 0.1667, 0.3196], ["C", 0.8333, 0.5, 0.3196], ["C", 0.0, 0.8333, 0.3196], ["C", 0.0, 0.3333, 0.3196], ["H", 0.1667, 0.6667, 0.2991], ["H", 0.3333, 0.0, 0.2991], ["H", 0.1667, 0.1667, 0.2991], ["H", 0.3333, 0.5, 0.2991], ["H", 0.5, 0.8333, 0.2991], ["H", 0.5, 0.3333, 0.2991], ["H", 0.6667, 0.6667, 0.2991], ["H", 0.8333, 0.0, 0.2991], ["H", 0.6667, 0.1667, 0.2991], ["H", 0.8333, 0.5, 0.2991], ["H", 0.0, 0.8333, 0.2991], ["H", 0.0, 0.3333, 0.2991], ["Si", 0.9996, 0.5031, 0.9996], ["Si", 0.1692, 0.8308, 0.9991], ["Si", 0.0013, 0.0018, 0.9992], ["Si", 0.1691, 0.3346, 0.9972], ["Si", 0.3327, 0.6647, 0.9976], ["Si", 0.333, 0.1623, 0.0001], ["Si", 0.5005, 0.5004, 0.9984], ["Si", 0.671, 0.8366, 0.0006], ["Si", 0.5013, 0.9983, 0.9996], ["Si", 0.6617, 0.3309, 0.9989], ["Si", 0.8336, 0.6673, 0.0089], ["Si", 0.8355, 0.1695, 1.0], ["C", 0.1678, 0.6665, 0.0116], ["C", 0.3339, 0.9971, 0.0122], ["C", 0.1673, 0.1665, 0.0111], ["C", 0.3345, 0.5002, 0.0109], ["C", 0.5012, 0.8318, 0.0112], ["C", 0.4981, 0.3328, 0.0115], ["C", 0.666, 0.6672, 0.0125], ["C", 0.8363, 0.0025, 0.0123], ["C", 0.6672, 0.1673, 0.0114], ["C", 0.8301, 0.4978, 0.0126], ["C", 0.003, 0.8349, 0.0116], ["C", 0.0022, 0.336, 0.011], ["Si", 0.1679, 0.6666, 0.0476], ["Si", 0.3338, 0.9991, 0.048], ["Si", 0.1667, 0.1675, 0.0474], ["Si", 0.3328, 0.4994, 0.0471], ["Si", 0.4998, 0.833, 0.0476], ["Si", 0.4988, 0.3327, 0.0476], ["Si", 0.665, 0.6663, 0.049], ["Si", 0.834, 0.0013, 0.0481], ["Si", 0.6662, 0.1665, 0.0477], ["Si", 0.8324, 0.4983, 0.049], ["Si", 0.0018, 0.8347, 0.0488], ["Si", 0.0014, 0.3341, 0.0474], ["C", 0.1667, 0.5, 0.0601], ["C", 0.3333, 0.8333, 0.0601], ["C", 0.1667, 1.0, 0.0601], ["C", 0.3333, 0.3333, 0.0601], ["C", 0.5, 0.6667, 0.0601], ["C", 0.5, 0.1667, 0.0601], ["C", 0.6667, 0.5, 0.0601], ["C", 0.8333, 0.8333, 0.0601], ["C", 0.6667, 1.0, 0.0601], ["C", 0.8333, 0.3333, 0.0601], ["C", 0.0, 0.6667, 0.0601], ["C", 0.0, 0.1667, 0.0601], ["Si", 0.1667, 0.5, 0.0964], ["Si", 0.3333, 0.8333, 0.0964], ["Si", 0.1667, 1.0, 0.0964], ["Si", 0.3333, 0.3333, 0.0964], ["Si", 0.5, 0.6667, 0.0964], ["Si", 0.5, 0.1667, 0.0964], ["Si", 0.6667, 0.5, 0.0964], ["Si", 0.8333, 0.8333, 0.0964], ["Si", 0.6667, 1.0, 0.0964], ["Si", 0.8333, 0.3333, 0.0964], ["Si", 0.0, 0.6667, 0.0964], ["Si", 0.0, 0.1667, 0.0964], ["C", 0.1667, 0.6667, 0.1084], ["C", 0.3333, 0.0, 0.1084], ["C", 0.1667, 0.1667, 0.1084], ["C", 0.3333, 0.5, 0.1084], ["C", 0.5, 0.8333, 0.1084], ["C", 0.5, 0.3333, 0.1084], ["C", 0.6667, 0.6667, 0.1084], ["C", 0.8333, 0.0, 0.1084], ["C", 0.6667, 0.1667, 0.1084], ["C", 0.8333, 0.5, 0.1084], ["C", 0.0, 0.8333, 0.1084], ["C", 0.0, 0.3333, 0.1084], ["Si", 0.1667, 0.6667, 0.1446], ["Si", 0.3333, 0.0, 0.1446], ["Si", 0.1667, 0.1667, 0.1446], ["Si", 0.3333, 0.5, 0.1446], ["Si", 0.5, 0.8333, 0.1446], ["Si", 0.5, 0.3333, 0.1446], ["Si", 0.6667, 0.6667, 0.1446], ["Si", 0.8333, 0.0, 0.1446], ["Si", 0.6667, 0.1667, 0.1446], ["Si", 0.8333, 0.5, 0.1446], ["Si", 0.0, 0.8333, 0.1446], ["Si", 0.0, 0.3333, 0.1446], ["C", 1.0, 0.5, 0.1565], ["C", 0.1667, 0.8333, 0.1565], ["C", 0.0, 0.0, 0.1565], ["C", 0.1667, 0.3333, 0.1565], ["C", 0.3333, 0.6667, 0.1565], ["C", 0.3333, 0.1667, 0.1565], ["C", 0.5, 0.5, 0.1565], ["C", 0.6667, 0.8333, 0.1565], ["C", 0.5, 1.0, 0.1565], ["C", 0.6667, 0.3333, 0.1565], ["C", 0.8333, 0.6667, 0.1565], ["C", 0.8333, 0.1667, 0.1565], ["Si", 1.0, 0.5, 0.1927], ["Si", 0.1667, 0.8333, 0.1927], ["Si", 0.0, 0.0, 0.1927], ["Si", 0.1667, 0.3333, 0.1927], ["Si", 0.3333, 0.6667, 0.1927], ["Si", 0.3333, 0.1667, 0.1927], ["Si", 0.5, 0.5, 0.1927], ["Si", 0.6667, 0.8333, 0.1927], ["Si", 0.5, 1.0, 0.1927], ["Si", 0.6667, 0.3333, 0.1927], ["Si", 0.8333, 0.6667, 0.1927], ["Si", 0.8333, 0.1667, 0.1927], ["C", 0.1667, 0.6667, 0.2048], ["C", 0.3333, 0.0, 0.2048], ["C", 0.1667, 0.1667, 0.2048], ["C", 0.3333, 0.5, 0.2048], ["C", 0.5, 0.8333, 0.2048], ["C", 0.5, 0.3333, 0.2048], ["C", 0.6667, 0.6667, 0.2048], ["C", 0.8333, 0.0, 0.2048], ["C", 0.6667, 0.1667, 0.2048], ["C", 0.8333, 0.5, 0.2048], ["C", 0.0, 0.8333, 0.2048], ["C", 0.0, 0.3333, 0.2048], ["H", 0.1667, 0.6667, 0.2253], ["H", 0.3333, 0.0, 0.2253], ["H", 0.1667, 0.1667, 0.2253], ["H", 0.3333, 0.5, 0.2253], ["H", 0.5, 0.8333, 0.2253], ["H", 0.5, 0.3333, 0.2253], ["H", 0.6667, 0.6667, 0.2253], ["H", 0.8333, 0.0, 0.2253], ["H", 0.6667, 0.1667, 0.2253], ["H", 0.8333, 0.5, 0.2253], ["H", 0.0, 0.8333, 0.2253], ["H", 0.0, 0.3333, 0.2253], ["O", 0.1392, 0.0041, 0.6233], ["Ba", 0.4911, 0.6834, 0.6431], ["Ba", 0.1864, 0.5979, 0.7815], ["Ba", 0.3434, 0.7591, 0.7196], ["O", 0.381, 0.0251, 0.9194], ["O", 0.26, 0.599, 0.8873], ["Ba", 0.5209, 0.7311, 0.9334], ["O", 0.4002, 0.8149, 0.6129], ["Ba", 0.4724, 0.6015, 0.8666], ["O", 0.6915, 0.84, 0.9694], ["O", 0.5547, 0.865, 0.8635], ["O", 0.2706, 0.5241, 0.6878], ["O", 0.6509, 0.3254, 0.5568], ["O", 0.6639, 0.34, 0.968], ["Ba", 0.7796, 0.6054, 0.6866], ["Ba", 0.3664, 0.3242, 0.9363], ["Ba", 0.8064, 0.5888, 0.9483], ["O", 0.9327, 0.1759, 0.684], ["Ba", 0.9166, 0.9836, 0.6478], ["O", 0.9152, 0.2034, 0.6235], ["O", 0.3287, 0.6639, 0.9667], ["Ba", 0.2999, 0.007, 0.6582], ["Ba", 0.334, 0.8713, 0.8751], ["Ga", 0.5413, 0.3875, 0.6348], ["O", 0.5129, 0.1997, 0.6374], ["Ga", 0.8452, 0.0075, 0.9537], ["O", 0.9084, 0.1981, 0.8331], ["O", 0.0176, 0.5185, 0.5569], ["Ba", 0.1158, 0.2023, 0.5883], ["Ba", 0.1989, 0.3155, 0.6572], ["O", 0.7854, 0.9977, 0.9212], ["O", 0.4956, 0.9959, 0.9681], ["Ba", 0.8413, 0.3624, 0.5898], ["O", 0.174, 0.3351, 0.9662], ["Ba", 0.6615, 0.1647, 0.7413], ["Ga", 0.798, 0.0169, 0.7028], ["O", 0.1687, 0.837, 0.9677], ["Ba", 0.0893, 0.458, 0.848], ["O", 0.3915, 0.4067, 0.6183], ["Ba", 0.9383, 0.7784, 0.8208], ["O", 0.556, 0.2654, 0.7774], ["Ba", 0.6868, 0.9644, 0.5891], ["Ba", 0.3799, 0.0545, 0.5911], ["O", 0.8336, 0.4074, 0.7072], ["O", 0.9866, 0.987, 0.5585], ["Ba", 0.855, 0.5501, 0.7506], ["O", 0.7287, 0.8063, 0.6202], ["Ba", 0.3273, 0.008, 0.781], ["Ba", 0.9491, 0.7811, 0.5917], ["O", 0.2307, 0.1419, 0.6893], ["O", 0.4905, 0.9093, 0.7628], ["Ba", 0.7503, 0.2937, 0.8108], ["Ba", 0.6538, 0.7862, 0.7494], ["O", 0.33, 0.9042, 0.824], ["O", 0.9925, 0.9916, 0.9678], ["Ga", 0.331, 0.985, 0.9527], ["O", 0.3343, 0.1927, 0.5573], ["O", 0.6039, 0.7681, 0.555], ["O", 0.8589, 0.4554, 0.9141], ["Ba", 0.0416, 0.3672, 0.7201], ["O", 0.4953, 0.9748, 0.5563], ["O", 0.5623, 0.5315, 0.9066], ["Ba", 0.402, 0.3997, 0.7808], ["O", 0.899, 0.5284, 0.8324], ["O", 0.3276, 0.5494, 0.8168], ["O", 0.8053, 0.6465, 0.5553], ["O", 0.9798, 0.5154, 0.9695], ["O", 0.8354, 0.1609, 0.9685], ["O", 0.8452, 0.175, 0.5576], ["Ba", 0.7625, 0.5287, 0.8782], ["O", 0.8153, 0.7684, 0.8592], ["Ba", 0.4049, 0.4082, 0.7114], ["O", 0.7106, 0.4823, 0.6156], ["Ba", 0.5256, 0.8357, 0.8139], ["O", 0.8293, 0.8645, 0.6958], ["Ba", 0.1094, 0.491, 0.9344], ["O", 0.194, 0.1621, 0.7671], ["O", 0.5227, 0.5186, 0.9677], ["O", 0.7862, 0.8358, 0.7904], ["Ba", 0.7546, 0.2376, 0.6628], ["Ba", 0.0765, 0.9916, 0.7264], ["O", 0.8545, 0.0669, 0.7371], ["Ba", 0.8188, 0.9972, 0.8718], ["O", 0.175, 0.8348, 0.5581], ["Ba", 0.9555, 0.1258, 0.7858], ["O", 0.3261, 0.5492, 0.7487], ["O", 0.1241, 0.7648, 0.7423], ["O", 0.6138, 0.9917, 0.6974], ["O", 0.5361, 0.4628, 0.667], ["Ba", 0.6785, 0.187, 0.9326], ["O", 0.6544, 0.5661, 0.7294], ["Ba", 0.2993, 0.685, 0.573], ["Ba", 0.5534, 0.4902, 0.5763], ["O", 0.3346, 0.1457, 0.9689], ["O", 0.2132, 0.3935, 0.5551], ["O", 0.9261, 0.3631, 0.7706]]}, "definitions": "The barrier for holes is the channel's valence edge less the insulator's, and that for electrons is the insulator's conduction edge less the channel's. By our own rule, the glass's valence edge passes over one filled level for every 20 anions, which in oxides usually puts it 0.2 to 0.7 eV under the highest, and with nitrogen can put it further. Its conduction edge passes over up to as many empty levels that are spread over fewer than ten atoms.", "run_times": ["r²SCAN and HSE06 on the channel's crystal (8 atoms): 8 s on 16 vCPUs (Intel Xeon).", "melt, quench and vibrations of the glass with PET-MAD, 6 runs (92 atoms): 1,578 to 1,621 s each on 4 vCPUs (AMD EPYC).", "r²SCAN relaxation of the glass in the DFT code, 6 runs (92 atoms): 370 to 1,629 s each on 16 vCPUs (Intel Xeon).", "levels of the glass in the DFT code, once with HSE06 and twice with dielectric-dependent PBE0, 6 runs (92 atoms): 443 to 630 s each on 16 vCPUs (Intel Xeon).", "melt and quench of the insulator on the channel with PET-MAD, 10 runs (264 atoms): 776 to 1,797 s each on 16 vCPUs (AMD EPYC, Intel Xeon).", "r²SCAN relaxation of the stack in the DFT code, 10 runs (360 atoms): 329 to 662 s each on 16 vCPUs (Intel Xeon)."]}